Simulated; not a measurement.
{"formula": "Ag2HgSiS4", "space_group": "Pmn2_1", "property": "point defect", "of": {"defect": "Cr on Hg's site"}, "method": {"name": "r²SCAN supercell at one k-point, searched from several starting structures in PBEsol, corrected for its size, and set against HSE06's band edges", "program": "VASP 6.6.1, with our DFT code for the band edges and the permittivity, and pydefect 0.10.1 for the correction", "known_error": "Twenty-nine levels of Ti to Cu, nearly all in tetrahedral semiconductors, were 0.2 eV from measured ones on average, but both in gaps of over 3.5 eV were 0.8 too high; formation energies were 0.5 eV off for Schottky and Frenkel pairs, nearly all in halides, and a like calculation of neutral oxygen vacancies was 0.8 eV off."}, "notes": ["Charges from +4 to −2 were calculated, in a supercell of 48 atoms whose images lie 9.7 Å apart. There, at one mean-value k-point, away from Γ, VASP relaxed 36 defect structures with PBEsol, and then, with r²SCAN, the best at each charge that the defect held. A relaxation stops, often at its first step in the second functional, once it is predicted to gain under 4 meV more in the first or 8 meV in the second, and that gain is counted. One that runs out of steps may have up to 50 meV left. The size correction (after Kumagai and Oba) uses a static permittivity of 9.7 to 16.7 by axis.", "Only the nearest neighbours are listed, so longer bonds may be left out.", "The remaining notes are on the crystal's structure and ground state.", "r²SCAN puts Cu's and Ag's filled d levels too high, so such a compound's gap is typically 0.6 to 1.1 eV too narrow, and can close."], "caution": "Some of these results are doubtful; see the notes after them.", "structure": {"cell": {"a": 7.665, "b": 7.04, "c": 6.636}, "sites": [["Ag", "4b", 0.2412, 0.1707, 0], ["Hg", "2a", 0, 0.3673, 0.4858], ["Si", "2a", 0, 0.6756, 0.9825], ["S", "2a", 0, 0.3913, 0.8726], ["S", "2a", 0, 0.6852, 0.3037], ["S", "4b", 0.2252, 0.827, 0.8778]], "relaxed_in": "r²SCAN", "starting_structure": "a guess, made by putting other elements into another crystal's structure, and relaxing or resizing it with learned potentials"}, "values": {"stable_charges": null, "transition_levels": null, "formation_energy_with_fermi_level_at_valence_band_top_eV": null, "formation_energy_with_fermi_level_in_mid_gap_eV": null}, "ground_state": {"method": "r²SCAN", "program": "our DFT code", "energy_above_hull_meV_per_atom": 0, "magnetic_order": "none"}, "notes_on_the_results": {"notes": ["The band edges are HSE06's, by our DFT code, 1.7 eV apart. Aligned by the mean electrostatic potential, HSE06's valence-band top lies 0.50 eV below r²SCAN's, and its conduction-band bottom 0.23 eV above r²SCAN's, whose gap is 0.93 eV with the supercell's settings. These values leave out spin–orbit coupling, which hardly changes the ground state's gap. Unless it is said below, a deep level stays put while those edges move, so its depth changes by that edge's shift.", "The defect's levels aren't settled, since at a charge of −2 the whole cell rearranged. Started from the same rearrangement, the perfect supercell gains nothing that matters in PBEsol, so the rearrangement is the defect's own, and reaches too far for this cell.", "The study goes on without counting those runs of the defect, so none of the numbers below is settled. That leaves no calculated state at a charge of −2, though one there may be stable. It may lie far lower, so any formation energy below may be far too high, and any charge beyond those that were calculated is a guess. As the Fermi level rises through the gap, the defect's charge goes from +1 to 0, then −1. (+1/0) lies 0.51 eV above the valence-band top and 1.15 eV below the conduction-band bottom. (0/−1) lies 1.60 eV above the valence-band top and 0.06 eV below the conduction-band bottom.", "At a charge of +1, with three unpaired electrons and 87% of the atoms' spin on one Cr, it has 4 S at 2.34 to 2.39 Å, where Hg had 4 S at 2.54 to 2.61 Å. At a charge of 0, with four unpaired electrons and 95% of the atoms' spin on one Cr, it has 4 S at 2.37 to 2.49 Å, where Hg had 4 S at 2.54 to 2.61 Å. At a charge of −1, with five unpaired electrons and 92% of the atoms' spin on one Cr, it has 4 S at 2.44 to 2.49 Å, where Hg had 4 S at 2.54 to 2.61 Å.", "Formation energy, not settled: 1.17 eV with the Fermi level in mid-gap (0.66 eV at the valence-band top and 1.11 eV at the conduction-band bottom), under the conditions of growth that favour the defect most, with chemical potentials, counted from the elements at 0 K, of −1.96 eV for Cr and −0.10 eV for Hg, in equilibrium with elemental Ag, solid SiS₂ from the Materials Project and solid AgCrS₂ (structure by analogy).", "At a charge of +1 the defect can capture an electron from the conduction-band bottom, which frees 1.15 eV. Its luminescence isn't settled, since its levels aren't, so these numbers are only for information. The atoms then move, by 4.2 amu^½ Å in mass-weighted distance, and give 0.30 eV to phonons, so the emission peaks at 0.84 eV. Of that relaxation, 0.12 eV is the correction for the cell's size, mostly for the ions' polarisation beyond it. The motion and its forces are only those within the cell. By the forces that set off that motion, the phonons' mean energy is 38 meV, and so the Huang–Rhys factor is 7.9. That makes the band 0.25 eV wide at half its height in the cold, and 0.32 eV at 300 K. The two states' parabolas cross 0.59 eV up, which is the classical barrier to capture without light. Any error in HSE06's gap passes into these energies.", "At a charge of −2 at least one starting structure didn't settle, or rearranged the whole cell, and is left out. Where Cr has a partly filled d or f shell, its levels are less sure, since r²SCAN misplaces such a shell. At a charge of +3 a state with three unpaired electrons lay lowest in PBEsol, but had some of its charge in a band. So the one that was kept, with one unpaired electron, may be an excited state, and that charge more stable than it seems.", "These further numbers aren't settled. A state at a charge of −2 isn't counted, since the whole cell rearranged. If it is counted, then by r²SCAN's own states, at +4, +3, +2, +1, 0, −1 and −2, the uncounted state at a charge of −2 misses being stable by 1.73 eV."]}, "run_times": {"this_property": ["Our DFT code, r²SCAN single point (16 atoms, 36 k-points): 14 s on 4 vCPUs (AMD EPYC).", "Our DFT code, HSE06 single point (16 atoms, 54 k-points): 2.8 min on 16 vCPUs (AMD EPYC).", "Our DFT code, r²SCAN single point with band energies (16 atoms, 54 k-points, bands at 4 k-points): 20 s on 4 vCPUs (AMD EPYC).", "Our DFT code, r²SCAN DFPT Γ-point phonons, permittivity and Born charges with their ground state (16 atoms, 72 k-points, 294-point k-mesh for the density and further k-points of its own for the field's response): 4.0 min on 16 vCPUs (AMD EPYC).", "Our DFT code, r²SCAN DFPT Γ-point phonons with their ground state (16 atoms, 250 k-points): 3.8 min on 16 vCPUs (AMD EPYC).", "pydefect, finite-size charge corrections, 41 runs: 2 to 4 s each on 4 vCPUs, summing to 89 s.", "Its runs, timed or not, include those on the perfect crystal, and any on an element, but not those behind its hull of competing phases."]}}